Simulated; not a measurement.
{"material": "GaN with Fe on 4.17% of the cation sites, stress-free", "series": ["GaN with 2 X on cation sites, in a cell of 48 formula units, stress-free: the element X changes", "GaN with n Fe on cation sites, in a cell of 48 formula units, stress-free: the number n changes"], "method": "Plane-wave PAW DFT in our DFT code, with static nuclei, in a neutral periodic cell of 48 formula units, Ga46Fe2N48. Structures were searched with the learned potential PET-MAD, which also proposed the steps, and relaxed on r²SCAN+rVV10's forces at the k-point (¼, ¼, ¼). Values in r²SCAN, PBEsol and LDA are each relaxed again in that functional, on its own lattice, and HSE06's are single points on the r²SCAN+rVV10 structures. Energies, gaps and charges are taken on four k-points that include Γ, after a search for lower electronic states, which also tries spin in the main method, and in the others if the gap is narrow. A gap is between the last filled and the first empty level there, a defect's included. The smooth cutoff is centred at 570 eV, or 510 eV in HSE06. The cell's size and c/a are free, and it keeps its hexagonal or cubic shape. The cations are in one fixed quasi-random arrangement. The moments of Fe start high and parallel, and there is no Hubbard U. The search for lower states seldom changes that order, though opposed moments can lie lower, and by unlike amounts in different structures. Coordinations are Hoppe's effective ones, with their weighted bond lengths. The layered structure is the wurtzite's own cell, relaxed with each column's mean buckling held at zero, so it needn't be a minimum. Rock salt and zinc blende have a quasi-random arrangement of their own. Two cells' levels are lined up by the mean electrostatic potential at their N atoms. There is no vibrational, surface or interface energy.", "known_errors": ["The checks against measurements give mean differences, for r²SCAN+rVV10 unless another method is named. Our marks were set beforehand. A value's is in brackets, and changes between compositions or stresses have to be within 50% of their size, with 80% going the right way.", "The lattice constant a, against AlScN and GaScN films: 0.8% off on 13 values (mark 1%); the changes are 31% off; 9 of 9 go the right way. This met our marks.", "The ratio c/a, against AlScN, AlBN, GaScN and ZnMgO films: 0.9% off on 20 values (mark 1.5%); the changes are 33% off; 12 of 12 go the right way. This met our marks.", "The HSE06 gap, against AlScN, AlBN, AlYN and ZnMgO films: 12% off on 13 values (mark 10%); the changes are 39% off; 7 of 8 go the right way. This missed our marks.", "The dopant's share past which rock salt is lower than wurtzite, against where it first appears in films: 33% off on 4 values (mark 25%). This missed our marks. It's 49% against 35 to 40% in AlScN, 37% against 58% in ZnMgO, and 19% against 30% in AlCrN.", "Other dopants weren't checked, nor the effects of vacancies or strain.", "VASP's r²SCAN+rVV10 differs by 1% on 7 energies (of 339 meV per formula unit on average).", "In undoped crystals, on 33 energies (of 350 meV per formula unit on average), the differences from the RPA are 3% for r²SCAN+rVV10, 5% for r²SCAN, 9% for PBEsol, 6% for LDA and 4% for HSE06.", "A doped cell's stress-free phases are searched twice, the second time harder. So a lower form may remain.", "Another quasi-random arrangement of the dopants changed 36 energies between phases by 5% on average, and 27 meV per formula unit at most."], "doubts": ["Some of these results are doubtful; see the notes after them."], "energy_over_the_wurtzite_phase_meV_per_formula_unit": {"layered hexagonal (held flat)": {"r²SCAN+rVV10": 470.4, "r²SCAN": 476.1, "PBEsol": 446.5, "LDA": 463.8, "HSE06": 472.1, "methods_agree_on_the_sign": "yes"}, "rock salt": {"r²SCAN+rVV10": 858.5, "r²SCAN": 914.0, "PBEsol": 826.4, "LDA": 833.5, "HSE06": 921.7, "methods_agree_on_the_sign": "yes"}, "zinc blende": {"r²SCAN+rVV10": 13.4, "r²SCAN": 13.7, "PBEsol": 10.8, "LDA": 9.6, "HSE06": 19.0, "methods_agree_on_the_sign": "yes"}}, "lowest_of_these": {"r²SCAN+rVV10": "wurtzite", "r²SCAN": "wurtzite", "PBEsol": "wurtzite", "LDA": "wurtzite", "HSE06": "wurtzite"}, "changes": {"from": "GaN, stress-free", "the layered hexagonal (held flat) phase's energy over the wurtzite phase's, in meV per formula unit": {"r²SCAN+rVV10": -19.8, "r²SCAN": -19.3, "PBEsol": -21.6, "LDA": -23.2, "HSE06": -17.6, "methods_agree_on_the_sign": "yes"}, "the rock salt phase's energy over the wurtzite phase's, in meV per formula unit": {"r²SCAN+rVV10": -32.8, "r²SCAN": -33.1, "PBEsol": -34.1, "LDA": -47.1, "HSE06": -33.4, "methods_agree_on_the_sign": "yes"}, "the zinc blende phase's energy over the wurtzite phase's, in meV per formula unit": {"r²SCAN+rVV10": -0.3, "r²SCAN": -0.3, "PBEsol": -0.8, "LDA": -1.2, "HSE06": 0.1, "methods_agree_on_the_sign": "too close to tell"}, "the wurtzite phase's gap, in eV": {"r²SCAN+rVV10": -0.51, "r²SCAN": -0.49, "PBEsol": -0.92, "LDA": -1.37, "HSE06": -0.14, "methods_agree_on_the_sign": "yes"}, "the wurtzite phase's last filled and first empty levels, in eV": {"HSE06": [0.16, 0.02]}}, "phases": {"wurtzite": {"search": "PET-MAD relaxed 51 starts, of which 51 kept this phase, and r²SCAN+rVV10 refined 2.", "r²SCAN+rVV10": {"a_A": 3.179, "c_A": 5.176, "c_over_a": 1.628, "mean_u": 0.3767, "least_and_most_buckling_of_a_column_A": [0.63, 0.64], "volume_per_cation_site_A3": 22.65, "by_element": {"Ga": {"coordination": 4.0, "bond_A": 1.944, "bader_charge_e": 1.67}, "Fe": {"coordination": 4.0, "bond_A": 1.963, "bader_charge_e": 1.54}, "N": {"coordination": 4.0, "bond_A": 1.945, "bader_charge_e": -1.66}}, "moment_muB": 10.0}, "r²SCAN": {"a_A": 3.186, "c_A": 5.187}, "PBEsol": {"a_A": 3.183, "c_A": 5.186}, "LDA": {"a_A": 3.153, "c_A": 5.141}, "gap_eV": {"r²SCAN+rVV10": 1.86, "r²SCAN": 1.87, "PBEsol": 0.97, "LDA": 0.76, "HSE06": 3.12}}, "layered hexagonal (held flat)": {"r²SCAN+rVV10": {"a_A": 3.306, "c_A": 4.692, "c_over_a": 1.419, "mean_u": 0.5, "least_and_most_buckling_of_a_column_A": [0.0, 0.0], "volume_per_cation_site_A3": 22.21, "by_element": {"Ga": {"coordination": 3.5, "bond_A": 1.937, "bader_charge_e": 1.71}, "Fe": {"coordination": 3.6, "bond_A": 1.965, "bader_charge_e": 1.54}, "N": {"coordination": 3.5, "bond_A": 1.938, "bader_charge_e": -1.7}}, "moment_muB": 10.0}, "r²SCAN": {"a_A": 3.306, "c_A": 4.736}, "PBEsol": {"a_A": 3.31, "c_A": 4.716}, "LDA": {"a_A": 3.281, "c_A": 4.667}, "gap_eV": {"r²SCAN+rVV10": 1.54, "r²SCAN": 1.52, "PBEsol": 0.99, "LDA": 0.81, "HSE06": 2.72}, "last_filled_and_first_empty_levels'_shifts_from_the_wurtzite_phase_eV": {"HSE06": [0.4, 0.0]}}, "rock salt": {"search": "PET-MAD relaxed 51 starts, of which 51 kept this phase, and r²SCAN+rVV10 refined 2.", "r²SCAN+rVV10": {"a_A": 4.212, "volume_per_cation_site_A3": 18.69, "by_element": {"Ga": {"coordination": 6.0, "bond_A": 2.105, "bader_charge_e": 1.76}, "Fe": {"coordination": 6.0, "bond_A": 2.133, "bader_charge_e": 1.62}, "N": {"coordination": 6.0, "bond_A": 2.106, "bader_charge_e": -1.76}}, "moment_muB": 10.0}, "r²SCAN": {"a_A": 4.221}, "PBEsol": {"a_A": 4.222}, "LDA": {"a_A": 4.184}, "gap_eV": {"r²SCAN+rVV10": 0.71, "r²SCAN": 0.69, "PBEsol": 0.0, "LDA": 0.0, "HSE06": 1.76}, "last_filled_and_first_empty_levels'_shifts_from_the_wurtzite_phase_eV": {"HSE06": [0.25, -1.12]}}, "zinc blende": {"search": "PET-MAD relaxed 51 starts, of which 51 kept this phase, and r²SCAN+rVV10 refined 2.", "r²SCAN+rVV10": {"a_A": 4.491, "volume_per_cation_site_A3": 22.65, "by_element": {"Ga": {"coordination": 4.0, "bond_A": 1.944, "bader_charge_e": 1.65}, "Fe": {"coordination": 4.0, "bond_A": 1.961, "bader_charge_e": 1.52}, "N": {"coordination": 4.0, "bond_A": 1.945, "bader_charge_e": -1.65}}, "moment_muB": 10.0}, "r²SCAN": {"a_A": 4.501}, "PBEsol": {"a_A": 4.499}, "LDA": {"a_A": 4.457}, "gap_eV": {"r²SCAN+rVV10": 1.87, "r²SCAN": 1.88, "PBEsol": 0.96, "LDA": 0.76, "HSE06": 2.93}, "last_filled_and_first_empty_levels'_shifts_from_the_wurtzite_phase_eV": {"HSE06": [0.01, -0.18]}}}, "r²SCAN+rVV10_structure_of_the_wurtzite_phase": {"cell_A": [[9.537, 0.0, 0.0], [0.0, 11.012, 0.0], [0.0, 0.0, 10.353]], "fractional_positions": {"Ga": "0.0000 0.0001 0.0001; 0.1666 0.2501 0.0000; 0.0002 0.1668 0.2501; 0.1666 0.4167 0.2501; 0.0000 0.0002 0.5001; 0.1664 0.2503 0.5001; 0.0000 0.1667 0.7500; 0.1666 0.4168 0.7500; 0.0000 0.5000 0.0000; 0.1667 0.7498 0.0001; 0.0001 0.6665 0.2502; 0.1665 0.9164 0.2495; 0.9998 0.4999 0.5001; 0.1666 0.7497 0.5001; 0.0000 0.6666 0.7500; 0.1664 0.9165 0.7502; 0.3333 0.0000 0.9997; 0.5001 0.2501 0.0000; 0.3331 0.1669 0.2497; 0.4998 0.4164 0.2501; 0.5003 0.2502 0.5001; 0.3333 0.1670 0.7502; 0.4999 0.4167 0.7500; 0.3333 0.5000 0.0000; 0.4999 0.7500 0.9996; 0.3332 0.6665 0.2501; 0.5000 0.9169 0.2497; 0.3334 0.4999 0.4999; 0.4999 0.7498 0.5002; 0.3332 0.6666 0.7499; 0.5002 0.9166 0.7501; 0.6668 0.0001 0.0000; 0.8334 0.2500 0.0001; 0.6667 0.1668 0.2500; 0.8336 0.4164 0.2501; 0.6668 0.0001 0.5001; 0.8333 0.2499 0.5000; 0.6666 0.1667 0.7500; 0.8334 0.4165 0.7501; 0.6667 0.4998 0.9997; 0.8335 0.7501 0.9997; 0.8335 0.9171 0.2502; 0.6669 0.4997 0.5002; 0.8337 0.7503 0.5001; 0.6667 0.6666 0.7497; 0.8333 0.9168 0.7500", "Fe": "0.3332 0.0001 0.4999; 0.6666 0.6667 0.2500", "N": "0.0001 0.0004 0.1883; 0.1665 0.2502 0.1883; 0.0000 0.1667 0.4384; 0.1664 0.4170 0.4384; 0.0000 0.0000 0.6884; 0.1667 0.2501 0.6884; 0.0000 0.1667 0.9383; 0.1666 0.4167 0.9384; 0.0000 0.5000 0.1884; 0.1667 0.7497 0.1883; 0.9997 0.6663 0.4384; 0.1651 0.9158 0.4377; 0.0000 0.5000 0.6884; 0.1666 0.7499 0.6884; 0.0000 0.6665 0.9383; 0.1664 0.9165 0.9386; 0.3331 0.0002 0.1882; 0.4999 0.2497 0.1883; 0.3332 0.1684 0.4378; 0.5002 0.4169 0.4384; 0.3333 0.0000 0.6896; 0.5000 0.2501 0.6884; 0.3332 0.1669 0.9386; 0.4998 0.4166 0.9383; 0.3334 0.4999 0.1884; 0.4983 0.7508 0.1876; 0.3332 0.6666 0.4384; 0.5015 0.9158 0.4378; 0.3333 0.5000 0.6883; 0.4999 0.7500 0.6886; 0.3331 0.6665 0.9382; 0.5002 0.9167 0.9385; 0.6668 0.0002 0.1883; 0.8336 0.2497 0.1884; 0.6666 0.1667 0.4384; 0.8333 0.4164 0.4384; 0.6667 0.0000 0.6884; 0.8334 0.2499 0.6884; 0.6666 0.1667 0.9384; 0.8334 0.4166 0.9383; 0.6667 0.4983 0.1878; 0.8349 0.7509 0.1878; 0.6670 0.6664 0.4397; 0.8334 0.9169 0.4385; 0.6668 0.4997 0.6887; 0.8336 0.7501 0.6886; 0.6667 0.6666 0.9382; 0.8333 0.9168 0.9383"}}, "notes_on_the_results": {"doubts": ["The search for electronic states lowered the rock salt phase by 0.08 eV a cell in PBEsol. The lower energy is used, but the atoms weren't relaxed again in that state.", "The cell's net moment differs between the rock salt phase and the wurtzite phase, at 2 against 10 μB in PBEsol and 2 against 10 μB in LDA, so the energy between them includes a change of spins."]}, "run_times": ["one phase's search with PET-MAD, and its r²SCAN+rVV10 relaxations in our DFT code, 6 runs (96 atoms): 137 to 299 s each on 8 vCPUs (AMD EPYC 9755, Intel Xeon, Intel Xeon 6975P-C, Intel Xeon Platinum 8488C).", "one route's r²SCAN+rVV10 relaxations and elastic bands in our DFT code, with starts and steps from PET-MAD (96 atoms): 1,710 s on 8 vCPUs (AMD EPYC 9755).", "r²SCAN+rVV10 single points in our DFT code, with a search for lower electronic states and Bader charges (96 atoms): 1,761 s on 8 vCPUs (AMD EPYC 9755).", "the phases, bands and saddle relaxed again in r²SCAN, in our DFT code, with steps from PET-MAD (96 atoms): 1,401 s on 8 vCPUs (AMD EPYC 9755).", "r²SCAN single points in our DFT code, with a search for lower electronic states (96 atoms): 2,065 s on 8 vCPUs (AMD EPYC 9755).", "the phases, bands and saddle relaxed again in PBEsol, in our DFT code, with steps from PET-MAD (96 atoms): 787 s on 8 vCPUs (AMD EPYC 9755).", "PBEsol single points in our DFT code, with a search for lower electronic states (96 atoms): 1,655 s on 8 vCPUs (AMD EPYC 9755).", "the phases, bands and saddle relaxed again in LDA, in our DFT code, with steps from PET-MAD (96 atoms): 833 s on 8 vCPUs (AMD EPYC 9755).", "LDA single points in our DFT code, with a search for lower electronic states (96 atoms): 1,444 s on 8 vCPUs (Intel Xeon Platinum 8488C).", "HSE06 single points in our DFT code, with a search for lower electronic states (96 atoms): 125 s on one H100."]}